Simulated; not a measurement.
{"formula": "Sn(SCN)F", "space_group": "Pnma", "property": "spin–orbit splittings at the band edges", "method": {"name": "r²SCAN with spin–orbit coupling", "program": "dft", "known_error": "In our tests on 11 semiconductors with no atom heavier than tellurium, r²SCAN's split-off energies were typically 5% under the measured ones (in Carrier and Wei, arXiv:cond-mat/0403409), while its gaps are usually too narrow, and its spin splittings have had only one test against measurement (Sakano et al., arXiv:1205.3005)."}, "notes": ["The bands, and so the gap, were made self-consistent with spin–orbit coupling, with no atom moved.", "The crystal has an inversion, which with time reversal keeps every level twofold, so no band's spins are split.", "Coordinates of k are in the reciprocal axes of the conventional cell.", "The remaining notes are on the crystal's structure and ground state.", "The gap in r²SCAN+rVV10 is typically 20 to 30% too narrow, by our tests."], "structure": {"cell": {"a": 7.601, "b": 4.292, "c": 11.903}, "sites": [["Sn", "4c", 0.1329, 0.25, 0.1013], ["C", "4c", 0.4314, 0.25, 0.8929], ["N", "4c", 0.3145, 0.25, 0.9575], ["S", "4c", 0.0862, 0.25, 0.7002], ["F", "4c", 0.4215, 0.25, 0.5272]], "relaxed_in": "r²SCAN+rVV10", "starting_structure": "a calculated one from the Materials Project"}, "values": {"r²SCAN_gap_without_the_coupling_eV": 2.99, "r²SCAN_gap_with_the_coupling_eV": 2.97, "valence_top_at": "Γ", "conduction_bottom_at": "near k = (0.44, 0.4, 0)", "valence_spin_splitting_meV": 0, "valence_spin_splitting_coefficient_α_eV_Å": 0, "conduction_spin_splitting_meV": 0, "conduction_spin_splitting_coefficient_α_eV_Å": 0}, "ground_state": {"method": "r²SCAN+rVV10", "program": "dft", "energy_above_hull_meV_per_atom": 246, "magnetic_order": "none"}, "notes_on_the_results": {"notes": ["Without the coupling, neither edge is a threefold level that lies clear of the other bands, so no split-off energy is given."]}, "run_times": {"this_property": ["r²SCAN single point, 2 runs (20 atoms): 13 s (30 k-points) and 24 s (120 k-points) on 4 vCPUs (AMD EPYC).", "r²SCAN single point with band energies, 2 runs (20 atoms, 30 k-points): 9 s (bands at 27 k-points) and 11 s (bands at 67 k-points) on 16 vCPUs (AMD EPYC).", "r²SCAN single point with band energies (20 atoms, 30 k-points, bands at 10 k-points): 15 s on 4 vCPUs (AMD EPYC).", "r²SCAN+SOC single point with band energies (20 atoms, 30 k-points, with a search for the band edges over many further k-points): 21 s on 16 vCPUs (Intel Xeon).", "Together these used 14 vCPU-minutes."]}}